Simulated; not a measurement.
{"formula": "BaO", "space_group": "Fm-3m", "property": "relaxed structure and ground state", "method": {"name": "r²SCAN", "program": "VASP 6.6.1", "in_general": "The crystal is relaxed with density functional theory in VASP, a plane-wave PAW code, using r²SCAN, a meta-GGA functional, with spin. DFT starts from a learned potential's guess (PET-MAD or PET-OMat) where that lies near the starting structure, and from the starting structure too where the guess goes far. A few collinear magnetic orders are tried wherever a moment survives, and the relaxation keeps the starting symmetry unless such an order lowers it. All this is at 0 K, for perfectly ordered crystals, without zero-point energy, spin–orbit coupling, a Hubbard U or long-range dispersion forces. VASP gives the energies, forces and stresses, and our own optimiser moves the atoms and the cell, with the stress corrected for the finite cutoff."}, "values": {"volume_Å3_per_atom": 21.31, "density_g_per_cm3": 5.97, "formation_energy_eV_per_atom": -2.766, "cohesive_energy_eV_per_atom": 5.19, "band_gap_eV": 2.38, "least_direct_gap_eV": 2.38, "magnetic_order": "none"}, "structure": {"cell": {"a": 5.545}, "sites": [["Ba", "4a", 0, 0, 0], ["O", "4b", 0.5, 0.5, 0.5]], "relaxed_in": "r²SCAN", "starting_structure": "a measured one from the Crystallography Open Database", "before_relaxation": {"space_group": "Fm-3m", "cell": {"a": 5.523}, "sites": [["Ba", "4a", 0, 0, 0], ["O", "4b", 0.5, 0.5, 0.5]]}}, "measured": ["Measured at an unlisted temperature: a = 5.523 Å (Wyckoff, Crystal Structures, volume 1, 1963; COD 9008599). That cell is probably in the old kX units, and so may be 0.2% too short. The relaxed volume is 1.2% larger."], "notes_on_the_results": {"notes": ["Relaxed BaO: space group Fm-3m, 2 atoms in the primitive cell, 21.31 Å³ per atom, 5.97 g/cm³", "Neighbours: Ba has 6 O at 2.77 Å [BaO₆ octahedron]. O has 6 Ba at 2.77 Å. The shortest Ba–Ba distance is 3.92 Å.", "Formation energy: −2.766 eV per atom, from bcc Ba (space group Im-3m) and O₂ molecules.", "Cohesive energy: 5.19 eV per atom, from free atoms. The elements' own are Ba 2.03, O 2.81.", "Magnetism: no moments survive from a start with parallel spins.", "Band gap (r²SCAN): 2.38 eV, direct, at X."]}, "run_times": {"this_calculation": ["The learned potential PET-MAD, first guess at the structure, which DFT may not use (2 atoms): 9 s on 4 vCPUs (AMD EPYC).", "VASP, r²SCAN single point, 2 runs (2 atoms): 14 s (432 k-points) and 15 s (5×5×5 k-mesh, spin-polarised, light settings) on 4 vCPUs (AMD EPYC).", "The learned potential PET-OMat, finite-difference Hessian to precondition DFT's relaxation (2 atoms): 11 s on 4 vCPUs (AMD EPYC).", "VASP, r²SCAN relaxation (2 atoms, 5×5×5 k-mesh, 2 steps): 21 s on 4 vCPUs (AMD EPYC).", "VASP, r²SCAN single point with band energies (2 atoms, 6×6×6 k-mesh, bands at 91 k-points): 30 s on 4 vCPUs (AMD EPYC).", "Together these used 6.7 vCPU-minutes."]}}